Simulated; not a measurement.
{"formula": "Co7Ni3", "space_group": "Amm2", "property": "magnetocrystalline anisotropy and orbital moments", "method": {"name": "r²SCAN with spin–orbit coupling, in the projected form, by second variation, summed by tetrahedra", "program": "dft", "known_error": "On 20 ferromagnetic metals in our tests, given their measured structures and orders, it had the measured easy direction for 16 and the anisotropy constant within a factor of two for 10, but another order can reverse its sign. r²SCAN has no unique form for spins that can tilt. On 60 random magnets with small cells, in the DFT code but with smearing, older PAW data and coarser k-meshes, the spin–orbit part in its multicollinear form, which we trust less, differed from the projected form's by a median of 21%, and had the other sign for 6. In the projected form, second variation came within 10% of self-consistent runs for 56 of the 58 of those that had both."}, "notes": ["The anisotropy field is 2K/M, the magnetic hardness is √(K/μ₀M²), and the bound on the energy product is for a coercivity as large as that field.", "The anisotropy is for 0 K, and includes the dipolar energy. We haven't tested the orbital moments against measurements.", "An element's sites are numbered as they come in the structure.", "The remaining notes are on the crystal's structure and ground state.", "r²SCAN puts the magnetic metals Cr, Fe and Co too low in energy beside many of their compounds, so one that has been made can seem unstable, most of all where that element is among its competing phases.", "r²SCAN can give a metal moments that are too large, or that the real one lacks, and can choose the wrong order."], "structure": {"cell": {"a": 3.536, "b": 3.542, "c": 17.067}, "sites": [["Co", "2a", 0, 0, 0], ["Co", "2a", 0, 0, 0.2009], ["Co", "2a", 0, 0, 0.4008], ["Co", "2a", 0, 0, 0.6006], ["Co", "2b", 0.5, 0, 0.0999], ["Co", "2b", 0.5, 0, 0.3013], ["Co", "2b", 0.5, 0, 0.7013], ["Ni", "2a", 0, 0, 0.8019], ["Ni", "2b", 0.5, 0, 0.4995], ["Ni", "2b", 0.5, 0, 0.9006]], "relaxed_in": "r²SCAN", "starting_structure": "a calculated one from the Alexandria database"}, "values": {"anisotropy_constant_MJ_per_m3": 0.084, "anisotropy_energy_meV_per_magnetic_atom": 0.0056, "easy_axis": "b", "hard_axis": "c", "direction_is_clear_of_the_k_point_error": true, "anisotropy_field_T": 0.13, "magnetic_hardness_parameter": 0.2, "bound_on_the_energy_product_kJ_per_m3": 155, "spin_magnetisation_T": 1.64, "orbital_moments_μB": {"spins along b": {"Co1": 0.075, "Co2": 0.077, "Co3": 0.078, "Co4": 0.077, "Co5": 0.076, "Co6": 0.078, "Co7": 0.075, "Ni1": 0.043, "Ni2": 0.042, "Ni3": 0.049}, "spins along a": {"Co1": 0.078, "Co2": 0.077, "Co3": 0.077, "Co4": 0.076, "Co5": 0.076, "Co6": 0.075, "Co7": 0.075, "Ni1": 0.042, "Ni2": 0.042, "Ni3": 0.048}}}, "ground_state": {"method": "r²SCAN", "program": "dft", "energy_above_hull_meV_per_atom": 22, "magnetic_order": "ferromagnetic"}, "notes_on_the_results": {"notes": ["Spin–orbit coupling is added to the collinear state by second variation. In r²SCAN the spin moments within atomic spheres are Co1 2.00, Co2 1.98, Co3 2.02, Co4 1.96, Co5 1.97, Co6 1.99, Co7 1.94, Ni1 0.74, Ni2 0.74, Ni3 0.76 μB. The magnetic atoms are taken to be those of Co1, Co2, Co3, Co4, Co5, Co6, Co7, Ni1, Ni2 and Ni3.", "The easiest direction is b. Spins along a cost 0.0056 meV per magnetic atom more, and along c, the hardest, 0.0123. The barrier between the first two is K = 0.084 MJ/m³, to within about 0.028 from the k-points and how they are summed.", "In meV per magnetic atom, the energy along a less that along b is made of +0.0035 from spin–orbit coupling in second variation with smearing, +0.0021 from removing the smearing and +0.0000 from the dipolar fields between the atoms (without a sample's shape). Half the change in each element's spin–orbit energy is Co +0.0052, Ni −0.0019. That splits what two elements cause together equally between them, and would add up to the first part if second order were exact. The shares leave out what removing the smearing adds, so they are at best a rough guide to which element causes the anisotropy.", "Orbital moments are means over a site's atoms, projected on orthogonalised (Löwdin) atomic orbitals, in second variation, and positive where parallel to the atom's spin.", "The dipolar part is summed over the spin density of the run without spin–orbit coupling. It leaves out each atom's field on itself, taking an atom to be all the points that lie nearest to it.", "In its projected form, r²SCAN sees the spin density only along the direction that is being tested, so a tilt of the spins away from that direction has no exchange field.", "The finest k-mesh has 13,365 points. The directions' energies are summed on it by tetrahedra, which have no smearing but converge more slowly with the k-mesh. The density, the spin and orbital moments and the elements' shares have a Gaussian smearing of 0.1 eV. The PAW data and the cutoff, of 561 eV, are the defaults of the DFT code."]}, "run_times": {"this_property": ["r²SCAN single point (10 atoms, 495 k-points, spin-polarised): 84 s on 8 vCPUs (Intel Xeon).", "NumPy and SciPy, dipolar sum over the spin density: 6 s on 8 vCPUs (Intel Xeon).", "r²SCAN single point with force-theorem magnetic anisotropy, continued from the converged state, 2 runs (10 atoms, 495 k-points, spin-polarised): 12 min (3,960-point k-mesh for the non-self-consistent bands) and 31 min (13,365-point k-mesh for the non-self-consistent bands) on 8 vCPUs (Intel Xeon).", "Together these used 6.0 vCPU-hours."]}}